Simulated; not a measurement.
{"formula": "Fe2Ni8Ir", "space_group": "C2/m", "property": "relaxed structure and formation energy", "method": {"name": "r²SCAN", "program": "dft", "known_error": "On magnetic metals in our tests, it missed measured formation enthalpies by 0.08 eV per atom and volumes by 2% on average. Its competing phases and elements may have used any of our builds. Put on one zero, their energies agreed within 0.13 meV per atom in nine of ten, but about one magnetic run in fifty ended in another state."}, "notes": ["A learned potential took the relaxation's first steps, and DFT finished it. No distortion of lower symmetry was looked for, except any that an order of spins or orbitals brings, so the crystal may be unstable against one.", "The values with spin–orbit coupling rest on a further run, with no atom moved and the spins started along c. All the others leave it out.", "The hull is built from a list of measured and predicted phases of these elements, in the same method. Most of those were relaxed by a learned potential and then loosely by DFT, which in a few left the potential's cell as it was.", "In our tests the cohesive energies of 22 transition metals missed by 0.4 eV per atom on average, and a compound carries its elements' errors in proportion.", "The states at the Fermi level are averaged over about 0.1 eV.", "A label such as Ni1 counts that element's sites, in the structure's order.", "The formation energy is relative to ferromagnetic bcc Fe, ferromagnetic fcc Ni and fcc Ir.", "Our list of phases has no other structure of this formula, so none was compared.", "r²SCAN puts the magnetic metals Cr, Fe and Co too low in energy beside many of their compounds, so one that has been made can seem unstable, most of all where that element is among its competing phases. In our tests, the formation energies of CoSb, Co₂P, Zr₂Co, HfCo₂, FeGe, FeSi and Cr₃Si lay about 0.1 to 0.2 eV per atom above measured ones, but those of Pt's alloys with Cr or Fe (CrPt₃, FePt, FePt₃ and Fe₃Pt) lay about as far below.", "r²SCAN can give a metal moments that are too large, or that the real one lacks, and can choose the wrong order."], "structure": {"cell": {"a": 12.779, "b": 3.55, "c": 5.622, "beta": 105.31}, "sites": [["Fe", "4i", 0.3595, 0, 0.8121], ["Ni", "4i", 0.0914, 0, 0.4588], ["Ni", "4i", 0.1835, 0, 0.905], ["Ni", "4i", 0.2728, 0, 0.3657], ["Ni", "4i", 0.4529, 0, 0.2777], ["Ir", "2a", 0, 0, 0]], "relaxed_in": "r²SCAN", "before_relaxation": {"source": "a calculated one from the Alexandria database", "space_group": "C2/m", "cell": {"a": 12.894, "b": 3.577, "c": 5.662, "beta": 105.28}, "sites": [["Fe", "4i", 0.3596, 0, 0.8117], ["Ni", "4i", 0.0912, 0, 0.4569], ["Ni", "4i", 0.1833, 0, 0.9059], ["Ni", "4i", 0.2723, 0, 0.3661], ["Ni", "4i", 0.453, 0, 0.2755], ["Ir", "2a", 0, 0, 0]]}}, "values": {"formation_energy_eV_per_atom": -0.064, "energy_above_hull_meV_per_atom": 35, "cohesive_energy_eV_per_atom": 4.94, "band_gap_eV": 0.0, "states_at_fermi_level_per_eV_per_atom": 0.85, "unenhanced_sommerfeld_coefficient_mJ_per_K2_per_mol_of_atoms": 2.01, "density_g_per_cm3": 10.44, "volume_Å3_per_atom": 11.18, "magnetic_order": "ferromagnetic", "kind_of_order_is_decided_in_this_method": true, "net_moment_μB_per_formula_unit": 12.41, "formation_energy_with_spin_orbit_eV_per_atom": -0.064, "band_gap_with_spin_orbit_eV": 0.0, "states_at_fermi_level_with_spin_orbit_per_eV_per_atom": 0.85, "dimensions_of_bonding": 3, "is_polar": false, "nearest_neighbours_Å": {"Fe–Ni": 2.44, "Ni–Ni": 2.47, "Ni–Ir": 2.53}, "neighbours": {"Fe": "10 Ni at 2.44 to 2.58 Å and 2 Ir at 2.55 Å [cuboctahedron]", "Ni1": "9 Ni at 2.47 to 2.52 Å, 2 Fe at 2.52 Å and 1 Ir at 2.53 Å [cuboctahedron]", "Ni2": "3 Fe (1 at 2.44 and 2 at 2.54 Å), 8 Ni at 2.47 to 2.54 Å and 1 Ir at 2.54 Å [cuboctahedron]", "Ni3": "3 Fe (1 at 2.46 and 2 at 2.47 Å) and 9 Ni at 2.48 to 2.54 Å [cuboctahedron]", "Ni4": "8 Ni at 2.47 to 2.52 Å, 2 Ir at 2.54 Å and 2 Fe at 2.57 and 2.58 Å [cuboctahedron]", "Ir": "8 Ni (2 at 2.53 and 6 at 2.54 Å) and 4 Fe at 2.55 Å [cuboctahedron]"}, "shortest_distances_of_other_pairs_Å": {"Fe–Fe": 3.55, "Ir–Ir": 3.55}, "lowest_mixture_of_other_formulas": [{"formula": "FeNi3", "space_group": "Pm-3m", "share_of_atoms": 0.654, "formation_energy_eV_per_atom": -0.13, "structure_is_from": "the Materials Project"}, {"formula": "NiIr", "space_group": "I4_1/amd", "share_of_atoms": 0.182, "formation_energy_eV_per_atom": -0.021, "structure_is_from": "Alexandria"}, {"formula": "FeNi8", "space_group": "I4/mmm", "share_of_atoms": 0.164, "formation_energy_eV_per_atom": -0.06, "structure_is_from": "Alexandria"}], "energy_above_that_mixture_meV_per_atom": 35}, "run_times": {"relaxation_and_ground_state": ["The learned potential PET-OMat, first guess at the structure, which DFT may not use (11 atoms): 8 s on 4 vCPUs (Intel Xeon).", "r²SCAN single point, 2 runs (11 atoms): 14 s (80 k-points, spin-polarised) and 16 s (392 k-points, light settings) on 4 vCPUs (AMD EPYC).", "r²SCAN single point, 20 runs (spin-polarised): from 11 s (11 atoms, 392 k-points, light settings) to 84 s (22 atoms, 240 k-points, light settings) on 16 vCPUs, summing to 12 min.", "r²SCAN relaxation, 2 runs (spin-polarised, 5 steps): 23 s (11 atoms, 336 k-points) and 74 s (22 atoms, 168 k-points) on 16 vCPUs.", "r²SCAN single point, with its SCF unconverged (22 atoms, 216 k-points, spin-polarised, light settings): 14 min on 16 vCPUs (Intel Xeon).", "r²SCAN single point (22 atoms, 216 k-points, spin-polarised, light settings): 5.5 min on 32 vCPUs (AMD EPYC).", "r²SCAN single point with band energies, 2 runs (11 atoms, 800 k-points, bands at 241 k-points, spin-polarised): 33 to 61 s each on 16 vCPUs.", "r²SCAN single point with density of states (11 atoms, 196 k-points, 1,568-point k-mesh for the density of states, spin-polarised): 38 s on 16 vCPUs (AMD EPYC).", "r²SCAN+SOC single point with density of states (11 atoms, 196 k-points, 1,568-point k-mesh for the density of states): 84 s on 16 vCPUs (AMD EPYC).", "Together these used 11 vCPU-hours."]}}